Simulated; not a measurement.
{"conductor": "Ag (fcc)", "boundary": "Σ11 (113)[1-10] symmetric tilt boundary", "disorientation_deg": 50.5, "series": ["The resistance of grain boundaries in Ag (fcc): symmetric tilt about [1-10]", "The resistance of grain boundaries in Ag (fcc): symmetric tilt about [11-2]", "The resistance of grain boundaries in Ag (fcc): the misorientation of the (113) twin, on other planes through [1-10]", "The resistance of the Σ11 (113)[1-10] symmetric tilt boundary in cubic conductors"], "method": "Landauer transmission at zero bias between two semi-infinite perfect crystals, from plane-wave PAW DFT in our DFT code, in r²SCAN, PBEsol and LAK (the meta-GGA of Lebeda, Aschebrock and Kümmel), all on one structure. The junction's potential comes from a slab of 39 atoms, with about 15 Å or more of each crystal, k-points that span 38 Å or more, a Gaussian smearing of 0.1 eV and no search for lower electronic states. Each crystal's potential comes from a bulk run of its own. The plane waves fade out smoothly around 420 eV in r²SCAN, 330 eV in PBEsol and 570 eV in LAK. The conductance per area, G, is averaged over the electrons' energies at 300 K, with the atoms at rest, and is summed over 2,376 inequivalent k-points in r²SCAN, which the program refined. With G₁ and G₂ the perfect crystals' ballistic conductances, the specific resistance is 1/G − (1/G₁ + 1/G₂)/2, a formula that takes the arriving electrons' directions to be randomised. 1 fΩ m² is 10⁻¹⁵ Ω m². In r²SCAN, PBEsol and LAK we left out the program's second self-consistent run, at 300 K and on refined k-points.", "structure_found_by": "The clean boundary is flat, ordered and at 0 K. 4,305 trials on interatomic potentials, ranked by the learned potential PET-MAD, proposed its forms. r²SCAN relaxed the best in a periodic bicrystal, whose boundaries are about 14 Å apart, and this is the lowest that ended soundly, or the simplest that ties with it. It was then set between two perfect crystals at r²SCAN's lattice, which were held at the offset of that bicrystal's grains, and r²SCAN relaxed the 19 Å between them again, in a slab with about 7 Å or more of each.", "tests": "On 15 ordered grain boundaries in 11 conductors, 25 Å of each crystal in the slab changed the resistance by at most 0.5%. Relaxing a region about 10 Å thicker around each of those boundaries changed its resistance by at most 2%. As a second code, SIESTA with TBtrans repeated 200 of our smaller ordered boundaries in PBEsol, on the same structures and by the same formula. Of those, 95 had a guest, and 183 were drawn at random. It gave no result on 2 more. Our DFT code's whole resistance differed from SIESTA's by a median 1.3%, and by at most 20%.", "lab_check": "This method missed its lab check. As a share of what measured polycrystals show for each boundary crossed, which is itself uncertain by up to twofold, the median resistance of clean coincidence boundaries was about 90% in Al, 20% in Cu and 20% in Ni. Against less certain measurements it was about 50% in Au and 80% in Mo. Aluminium's coherent twin resisted 9 times as much as in its one measurement, in each of two programs. Earlier studies by this method missed too, as real boundaries in bulk metals resisted more than the calculated ones.", "results": {"r²SCAN": {"specific_resistance_fOhm_m2": 0.0647, "conductance_per_fOhm_m2": 0.8253, "perfect_crystal's_ballistic_conductance_per_fOhm_m2": 0.872, "percent_of_channels_reflected": 5.34, "program's_estimate_of_the_k_sum's_error_in_the_conductance_percent": 0.2}, "PBEsol": {"specific_resistance_fOhm_m2": 0.0685, "conductance_per_fOhm_m2": 0.8206, "perfect_crystal's_ballistic_conductance_per_fOhm_m2": 0.869, "percent_of_channels_reflected": 5.62, "program's_estimate_of_the_k_sum's_error_in_the_conductance_percent": 0.2}, "LAK": {"specific_resistance_fOhm_m2": 0.064, "conductance_per_fOhm_m2": 0.8255, "perfect_crystal's_ballistic_conductance_per_fOhm_m2": 0.872, "percent_of_channels_reflected": 5.28, "program's_estimate_of_the_k_sum's_error_in_the_conductance_percent": 0.2}}, "range_across_methods_as_percent_of_their_mean": 6.8, "resistivity_that_one_such_boundary_across_a_line_every_10_nm_would_add_uOhm_cm": {"r²SCAN": 0.647, "PBEsol": 0.685, "LAK": 0.64}, "copper_calculated_likewise": {"boundary": "Σ11 (113)[1-10] symmetric tilt boundary", "specific_resistance_fOhm_m2": {"r²SCAN": 0.065, "PBEsol": 0.065, "LAK": 0.067}, "this_boundary's_over_that": {"r²SCAN": 1.0, "PBEsol": 1.1, "LAK": 0.96}}, "the_boundary": {"about": "In r²SCAN, for the clean boundary in the periodic bicrystal. A bond joins atoms within 3.5 Å. An atom is disturbed if its neighbours lie, as a root mean square, over a tenth of the shortest bond from their places in either grain. So small an energy is sensitive to the k-points. ", "lattice_constants_A": [4.105, 4.105, 4.105], "energy_J_m2": 0.181, "excess_volume_A3_per_A2": 0.16, "repeat's_area_A2": 14.0, "the_boundary's_plane_is": "a mirror", "disturbed_atoms_per_nm2": 21.5, "net_bonds_missing_per_nm2": 7.2, "shortest_distances_A": {"bicrystal": {"Ag–Ag": 2.74}, "bulk": {"Ag–Ag": 2.9}}}, "its_electrons": {"method": "r²SCAN", "percent_reflected_at_0.15_eV_below_the_Fermi_level_at_it_and_0.15_eV_above": [4.1, 5.3, 6.7], "least_and_most_Bader_charge_e": {"between_the_crystals": {"Ag": [0.0, 0.0]}, "in_the_lower_crystal": {"Ag": 0.0}}}, "structure": {"repeat_in_the_plane_A": [[2.9027, 0.0, 0.0], [1.4514, 4.8136, 0.0]], "lower_crystal": {"fills_the_heights_below_A": 4.411, "vectors_A": [[-2.9027, 0.0, 0.0], [1.4514, -4.8136, 0.0], [1.4514, -2.188, 1.2377]], "atoms_A": [["Ag", 2.177, 1.094, 6.268]]}, "atoms_between_A": [["Ag", 3.628, 3.282, 5.021], ["Ag", 2.177, 1.095, 6.272], ["Ag", 2.177, 3.717, 7.492], ["Ag", 0.726, 1.534, 8.754], ["Ag", 3.628, 4.151, 9.956], ["Ag", 2.177, 1.966, 11.249], ["Ag", 2.177, 4.581, 12.404], ["Ag", 0.726, 2.383, 13.773], ["Ag", 2.177, 4.581, 15.142], ["Ag", 2.177, 1.966, 16.297], ["Ag", 3.628, 4.151, 17.591], ["Ag", 0.726, 1.534, 18.792], ["Ag", 2.177, 3.717, 20.055], ["Ag", 2.177, 1.095, 21.274], ["Ag", 3.628, 3.282, 22.525]], "upper_crystal": {"fills_the_heights_above_A": 23.135, "vectors_A": [[2.9027, 0.0, 0.0], [-1.4514, 4.8136, 0.0], [-1.4514, 2.188, 1.2377]], "atoms_A": [["Ag", 2.177, 3.72, 20.041]]}}, "run_times": ["r²SCAN relaxation between two leads, in our DFT code (27 atoms): 27 s on 16 vCPUs (AMD EPYC).", "r²SCAN transmission in our DFT code (39 atoms): 850 s on 16 vCPUs (Intel Xeon Platinum 8488C).", "PBEsol transmission in our DFT code (39 atoms): 571 s on 16 vCPUs (AMD EPYC).", "LAK transmission in our DFT code (39 atoms): 525 s on 16 vCPUs (AMD EPYC)."]}